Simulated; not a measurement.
{"formula": "Li2CeCoF8", "space_group": "Cmmm", "property": "effective masses", "method": {"name": "r²SCAN+U without spin–orbit coupling or phonons, as the bare bands' conductivity masses, averaged over each edge's carriers at 300 K", "program": "The DFT code and BoltzTraP2 26.3.1"}, "notes": ["A carrier's mass is the harmonic mean over directions.", "The distance to the next band is the least at one k-point, among the states within 0.1 eV of the edge.", "A density-of-states mass is that of one band with both spins which would hold as many carriers.", "The moments are held in their order, which a real crystal may have lost at 300 K. Another order, even of nearly the same energy, can halve or double a heavy mass.", "Values are capped at 50 mₑ. A heavier mass is only rough, and the interpolation's noise can make it far too light.", "These masses can depend strongly on the U, and with the same U two codes differed by a quarter in one of our tests. Real carriers in such a crystal may hop as small polarons, which are left out.", "Coordinates of k are in the reciprocal axes of the conventional cell.", "The remaining notes are on the crystal's structure and ground state.", "In our tests on five chlorides and bromides, the gap in r²SCAN with a U was up to 1.5 eV too narrow. We have tested no fluoride, whose gap may be several eV too narrow.", "r²SCAN+U can choose the wrong magnetic order, or give one to a crystal that really has none."], "caution": "Some of these results are doubtful; see the notes after them.", "values": {"electron_mass_mₑ": "over 50", "electron_masses_by_direction_mₑ": {"along a": "over 50", "along b": "over 50", "along c": "over 50"}, "electron_density_of_states_mass_mₑ": 40, "effective_density_of_conduction_states_at_300_K_per_cm3": 6.4e+21, "conduction_bottom_at": "zone-boundary point k = (0, 1, 0)", "distance_to_the_next_conduction_band_of_its_spin_eV": 0.15, "distance_to_the_conduction_bottom_of_the_other_spin_eV": 0.01, "hole_mass_mₑ": "over 50", "hole_masses_by_direction_mₑ": {"along b": 46, "along a": 48, "along c": "over 50"}, "hole_density_of_states_mass_mₑ": 17, "effective_density_of_valence_states_at_300_K_per_cm3": 1.8e+21, "valence_top_at": "zone-boundary point k = (0, 0, 0.5)", "distance_to_the_next_valence_band_of_its_spin_eV": 0.34, "distance_to_the_valence_top_of_the_other_spin_eV": 0.67}, "structure": {"cell": {"a": 6.438, "b": 6.724, "c": 6.855}, "sites": [["Li", "4k", 0, 0, 0.311], ["Ce", "2b", 0.5, 0, 0], ["Co", "2c", 0.5, 0, 0.5], ["F", "4i", 0, 0.1875, 0], ["F", "4j", 0, 0.2086, 0.5], ["F", "8o", 0.2945, 0, 0.259]], "relaxed_in": "r²SCAN+U (U = 1 eV on Ce and 2.3 eV on Co)", "starting_structure": "a calculated one from the Alexandria database"}, "ground_state": {"method": "r²SCAN+U", "program": "dft", "energy_above_hull_meV_per_atom": 81, "magnetic_order": "ferromagnetic", "kind_of_order_is_decided_in_this_method": false}, "notes_on_the_results": {"notes": ["Electrons, whose edge lies at the zone-boundary point k = (0, 1, 0): 240 mₑ along a, 390 along b and 14000 along c, with a harmonic mean of 440. Their density-of-states mass, that of one band with both spins which would hold as many carriers as all their valleys do, is 40.0 mₑ. At the edge's own wavevector, the next band of its spin lies 0.18 eV higher. Among the states within 0.1 eV of the edge, that vertical distance falls to about 0.15 eV. The other spin's edge lies about 0.01 eV higher.", "Holes, whose edge lies at the zone-boundary point k = (0, 0, 0.5): 46.4 mₑ along b, 47.8 along a and 4500 along c, with a harmonic mean of 70. Their density-of-states mass, that of one band with both spins which would hold as many carriers as all their valleys do, is 17.5 mₑ. At the edge's own wavevector, the next band of its spin lies 0.42 eV lower. Among the states within 0.1 eV of the edge, that vertical distance falls to about 0.34 eV. The other spin's edge lies about 0.67 eV lower.", "The gap of these bands, 0.57 eV, is well under HSE06's, 1.70, but HSE06 can overstate the gaps of such compounds, so either may be the nearer.", "The real crystal may be a metal, without these band edges.", "The conduction band may be cerium's 4f, which r²SCAN misplaces.", "The remaining notes are on the crystal's structure and ground state.", "The magnetic order is undecided, since the lowest states are too close to rank with confidence."], "on_the_method": {"known_error": "We have no test on magnets or on bands as narrow as its electrons' and holes', whose masses depend strongly on the functional and the U, and whose real carriers often hop as small polarons."}}, "run_times": {"this_property": ["r²SCAN+U single point with band energies, 4 runs (12 atoms, 256 k-points, spin-polarised): from 19 s (bands at 40 k-points) to 36 s (bands at 320 k-points) on 16 vCPUs (Intel Xeon), summing to 1.8 min.", "BoltzTraP2, band interpolation and Boltzmann transport (12 atoms, 12 bands, 80 irreducible k-points): 7 s on 4 vCPUs (Intel Xeon).", "Together these used 29 vCPU-minutes."]}}